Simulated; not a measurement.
{"formula": "TiP2", "space_group": "Pnma", "property": "Seebeck coefficient against doping and temperature", "of": {"carriers": "electrons"}, "method": {"name": "Boltzmann equation at a constant relaxation time, on HSE06's bands with spin–orbit coupling, as our own script fitted them to its levels and r²SCAN's", "program": "The DFT code and BoltzTraP2 26.3.1", "known_error": "In our tests on five undoped semimetals at 300 K, it had the wrong sign in two, and missed the measured coefficients by 8 to 79 μV/K, while it gave another, Fe₂VAl, a false gap of about 1 eV. In later tests with the DFT code on ScAs and WSi₂, whose bands overlap by over 1 eV, it had the right signs, and missed their small coefficients by up to 7 μV/K. Our only test on a doped crystal whose bands overlap by over 0.1 eV in r²SCAN was Cu₃SbSe₄, which is really a semiconductor, and there it missed measured coefficients by up to 370 μV/K."}, "notes": ["BoltzTraP2 interpolated the bands from 745 k-points that symmetry leaves distinct, and misses further points near the edges by about 7 meV.", "Each mass is that of one parabolic band with as many electrons and the same conductivity or Seebeck coefficient. Those are of the electrons alone, and count the undoped crystal's own among them.", "The values without an axis are for grains of all orientations side by side.", "While one sign of carrier conducts, the coefficient depends on how the relaxation time changes with energy, and not on its length. The second set of values has scattering in proportion to the density of states, which in doped crystals missed measurements by more, nearly always falling short, and sometimes had the wrong sign. Among undoped semimetals it had the measured sign in CoSi, NbP, NbAs, TaAs and ScAs, but on r²SCAN's bands not in Fe₂VAl.", "Doping only moves the Fermi level in the static crystal's bands, which is crude at 10²¹ per cm³. Phonon drag and polarons are left out, and whether the crystal can be so doped or so heated isn't calculated."], "caution": "Some of these results are doubtful; see the notes after them.", "values": {"net_doping_per_cm3": [1e+18, 1e+19, 1e+20, 1e+21], "seebeck_coefficient_microvolt_per_K": {"300 K": [-4, -4, -8, -28], "600 K": [-14, -14, -17, -34], "900 K": [-22, -22, -24, -38]}, "seebeck_coefficient_with_scattering_by_density_of_states_microvolt_per_K": {"300 K": [27, 27, 28, 8], "600 K": [30, 30, 30, 16], "900 K": [25, 25, 25, 17]}, "seebeck_coefficient_by_axis_microvolt_per_K": {"a": {"300 K": [-15, -15, -18, -27], "600 K": [-28, -28, -29, -38], "900 K": [-39, -39, -40, -47]}, "b": {"300 K": [14, 13, 7, -38], "600 K": [4, 3, 0, -33], "900 K": [-1, -1, -4, -27]}, "c": {"300 K": [-12, -12, -12, -13], "600 K": [-23, -23, -24, -27], "900 K": [-33, -33, -34, -38]}}, "conductivity_over_relaxation_time_1e18_per_ohm_m_s": {"300 K": [100, 100, 100, 120], "600 K": [110, 110, 110, 130], "900 K": [120, 120, 120, 130]}, "conductivity_over_relaxation_time_by_axis_1e18_per_ohm_m_s": {"a": {"300 K": [130, 130, 130, 160], "600 K": [140, 140, 140, 160], "900 K": [140, 140, 140, 170]}, "b": {"300 K": [110, 110, 110, 130], "600 K": [130, 130, 130, 150], "900 K": [150, 150, 150, 160]}, "c": {"300 K": [66, 66, 67, 75], "600 K": [66, 66, 67, 75], "900 K": [66, 66, 67, 76]}}, "undoped_seebeck_coefficient_microvolt_per_K": {"300 K": -4, "600 K": -14, "900 K": -22}, "undoped_seebeck_coefficient_with_scattering_by_density_of_states_microvolt_per_K": {"300 K": 27, "600 K": 30, "900 K": 25}, "undoped_seebeck_coefficient_by_axis_microvolt_per_K": {"a": {"300 K": -15, "600 K": -28, "900 K": -39}, "b": {"300 K": 14, "600 K": 4, "900 K": -1}, "c": {"300 K": -12, "600 K": -23, "900 K": -33}}, "undoped_conductivity_over_relaxation_time_1e18_per_ohm_m_s": {"300 K": 100, "600 K": 110, "900 K": 120}, "undoped_conductivity_over_relaxation_time_by_axis_1e18_per_ohm_m_s": {"a": {"300 K": 130, "600 K": 140, "900 K": 140}, "b": {"300 K": 110, "600 K": 130, "900 K": 150}, "c": {"300 K": 66, "600 K": 66, "900 K": 66}}, "undoped_carriers_of_each_sign_per_cm3": {"300 K": 7.9e+20, "600 K": 8.8e+20, "900 K": 1e+21}, "fermi_level_above_the_conduction_band_bottom_eV": {"300 K": [0.45, 0.45, 0.46, 0.53], "600 K": [0.43, 0.44, 0.44, 0.52], "900 K": [0.42, 0.42, 0.43, 0.5]}, "conductivity_mass_in_electron_masses": {"300 K": [0.37, 0.38, 0.38, 0.41], "600 K": [0.38, 0.39, 0.39, 0.43], "900 K": [0.41, 0.41, 0.42, 0.47]}, "seebeck_mass_in_electron_masses": {"300 K": [1.2, 1.2, 1.3, 2.1], "600 K": [1.2, 1.2, 1.3, 1.7], "900 K": [1.2, 1.2, 1.3, 1.5]}, "highest_power_factor_over_relaxation_time_1e10_W_per_m_K2_s": {"300 K": 9.7, "600 K": 15, "900 K": 19}, "doping_at_that_power_factor_per_cm3": {"300 K": 1e+21, "600 K": 1e+21, "900 K": 1e+21}, "seebeck_coefficient_at_that_power_factor_microvolt_per_K": {"300 K": -28, "600 K": -34, "900 K": -38}, "overlap_of_these_bands_eV": 0.76}, "structure": {"cell": {"a": 6.158, "b": 3.351, "c": 8.268}, "sites": [["Ti", "4c", 0.2329, 0.25, 0.166], ["P", "4c", 0.0884, 0.25, 0.8624], ["P", "4c", 0.1208, 0.25, 0.46]], "relaxed_in": "r²SCAN", "starting_structure": "a calculated one from the Materials Project"}, "ground_state": {"method": "r²SCAN", "program": "dft", "energy_above_hull_meV_per_atom": 0, "magnetic_order": "none"}, "notes_on_the_results": {"notes": ["The bands are r²SCAN's, corrected by a fit to HSE06's own levels at 61 k-points. Near the edges the fit misses a point that is left out of it by about 19 meV, on average.", "The bands have an overlap of 0.76 eV, against an overlap of 0.58 eV in r²SCAN with spin–orbit coupling. A narrow gap or an overlap can change much with the method, and these results with it. HSE06 was made self-consistent on a thin k-mesh, which can widen a narrow gap by about 0.05 eV.", "Within 0.3 eV of their bottom, the conduction bands have minima at a point near k = (0, 0.21, 0.12) (4 valleys). Here k is in the reciprocal axes of the conventional cell. Near the valence band's top the fit misses one of HSE06's own levels by 30 meV. Near the conduction band's bottom the fit misses one of HSE06's own levels by 28 meV, so a valley there may be only the fit's, and the electrons' masses and coefficients may be well off. Valleys with a barrier of under 15 meV between them count as one.", "If the real crystal has a gap, even HSE06 may leave it too narrow or closed, since the structure was relaxed without one, which can move the bonds that set it.", "The undoped crystal's own electrons and holes change the coefficient by 10 μV/K or more up to 10²¹ per cm³ at 300 K, up to 10²¹ at 600 K and up to 10²¹ at 900 K, and the second set's often at heavier doping and lower temperature too. Those values hang on the overlap, and on giving electrons and holes the same relaxation time.", "The undoped values hang on the overlap, and the coefficient above all on the assumption that electrons and holes have the same relaxation time. At 300, 600 and 900 K the two sets disagree even in its sign, so the bands alone don't settle it.", "The highest power factor is sought among the dopings of 10¹⁷ to 10²¹ per cm³ that give the coefficient the carriers' own sign, and leave the Fermi level within 0.5 eV of the overlap. At 300, 600 and 900 K it is still rising at one of those limits. At 300, 600 and 900 K its coefficient is under 100 μV/K in size, so the carriers' own conduction of heat would leave a poor thermoelectric."]}, "run_times": {"this_property": ["r²SCAN+SOC single point with band energies, 10 runs (12 atoms, 320 k-points): from 16 s (bands at 12 k-points) to 42 s (bands at 127 k-points) on 16 vCPUs (AMD EPYC), summing to 4.9 min.", "Gaussian-process model of a hybrid's correction to the bands, 4 runs: 2 s each on 4 vCPUs (AMD EPYC), summing to 8 s.", "HSE06+SOC single point with band energies, 3 runs (12 atoms, 30 k-points, light settings): from 7.8 min (bands at 15 k-points) to 14 min (bands at 19 k-points) on 16 vCPUs (AMD EPYC), summing to 30 min.", "BoltzTraP2, band interpolation and Boltzmann transport (12 atoms, 16 bands, 745 irreducible k-points): 26 s on 4 vCPUs (AMD EPYC).", "BoltzTraP2, band interpolation and search for valleys (12 atoms, 16 bands, 745 irreducible k-points): 20 s on 4 vCPUs (AMD EPYC).", "Together these used 9.3 vCPU-hours."]}}